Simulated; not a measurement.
{"formula": "Ti8Sn2Bi", "space_group": "C2/m", "property": "altermagnetism and spin splitting", "method": {"name": "r²SCAN", "program": "dft", "known_error": "Its classing of a given order agreed with a second analysis for all 137 antiferromagnets in our tests, so it is as sure as the calculated order and structure."}, "notes": ["In the calculated order, spins are opposed in all of the Ti2–Ti3 pairs at 2.77 Å and in none of the Ti1–Ti2 pairs at 2.80 Å. An element's sites are numbered as they come in the structure. The real crystal's pattern can be another.", "The values leave out spin–orbit coupling.", "The remaining notes are on the crystal's structure and ground state.", "r²SCAN can give a metal moments that are too large, or that the real one lacks, and can choose the wrong order."], "structure": {"cell": {"a": 14.122, "b": 4.642, "c": 7.171, "beta": 119.08}, "sites": [["Ti", "4i", 0.0896, 0, 0.4527], ["Ti", "4i", 0.1823, 0, 0.8984], ["Ti", "4i", 0.3506, 0, 0.8033], ["Ti", "4i", 0.4691, 0, 0.2652], ["Sn", "4i", 0.294, 0, 0.3541], ["Bi", "2a", 0, 0, 0]], "relaxed_in": "r²SCAN", "starting_structure": "a calculated one from the Alexandria database"}, "values": {"is_altermagnet": false, "largest_spin_moment_within_a_sphere_μB": 1.03}, "ground_state": {"method": "r²SCAN", "program": "dft", "energy_above_hull_meV_per_atom": 64, "magnetic_order": "antiferromagnetic"}, "notes_on_the_results": {"notes": ["It isn't an altermagnet, since a translation takes one spin's atoms to the other's, which makes the two spins' bands the same at every k-point. None of the orders that were searched is one."]}}